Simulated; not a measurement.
{"formula": "RbKMn2Br6", "space_group": "C2/c", "property": "refractive index and optical absorption", "method": {"name": "r²SCAN+U+rVV10 by independent particles, moved to HSE06's gap, without excitons, local fields, phonons or spin–orbit coupling", "program": "dft", "known_error": "We have no test on magnets, and in our tests on 54 other crystals with direct gaps over 1.2 eV, it missed the refractive index measured below the gap by 3% on average."}, "notes": ["In a magnet one shift for all transitions is crude, and those within an ion's own shell, which colour many such crystals, are missing.", "The onsets share the error of HSE06's gap. We have no test on such salts of divalent manganese, and in our tests on ten ionic halides without moments, to which it gave 4 to 6 eV, HSE06 was 1.1 to 2.6 eV narrower than the measured band gap.", "The remaining notes are on the crystal's structure and ground state.", "In our tests on five chlorides and bromides, the gap in r²SCAN with a U was up to 1.5 eV too narrow.", "r²SCAN+U+rVV10 can choose the wrong magnetic order, or give one to a crystal that really has none."], "values": {"refractive_index_at_long_wavelengths": 1.71, "electronic_permittivity": 2.91, "refractive_index_at_589_nm": 1.74, "refractive_index_at_589_nm_by_polarisation": {"at 13° from c": 1.73, "along b": 1.74, "at 28° from a": 1.75}, "birefringence_at_long_wavelengths": 0.02, "birefringence_at_589_nm": 0.021, "abbe_number": 31, "onset_of_direct_absorption_at_1_per_μm_eV": 4.93, "onset_above_band_gap_eV": 0.05, "onset_of_direct_absorption_at_10_per_μm_eV": 5.3, "direct_absorption_at_589_nm_per_μm": 0, "efficiency_of_an_ideal_solar_cell_0.5_μm_thick_by_direct_absorption_percent": 0.0}, "structure": {"cell": {"a": 14.901, "b": 12.437, "c": 7.825, "beta": 105.47}, "sites": [["Rb", "4e", 0, 0.1782, 0.25], ["K", "4e", 0, 0.6026, 0.25], ["Mn", "8f", 0.2146, 0.0924, 0.741], ["Br", "8f", 0.1142, 0.4038, 0.1532], ["Br", "8f", 0.1359, 0.0418, -0.0093], ["Br", "8f", 0.1556, 0.2713, 0.6308]], "relaxed_in": "r²SCAN+U+rVV10 (U = 1.7 eV on Mn)", "starting_structure": "a calculated one from the Alexandria database"}, "ground_state": {"method": "r²SCAN+U+rVV10", "program": "dft", "energy_above_hull_meV_per_atom": 75, "magnetic_order": "antiferromagnetic"}, "notes_on_the_results": {"notes": ["Every transition is moved up by 0.69 eV, which makes the least direct gap 4.88 eV, as in HSE06. That is also its band gap.", "The transition across r²SCAN+U+rVV10's least direct gap, at Γ, is allowed: its Kane energy 2|p|²/m is 1.0 eV, as a mean over polarisations. Another strong transition lies only 0.06 eV higher, and isn't counted.", "Some polarisation reaches 1 per μm at 4.90 eV, and at 4.98 eV all of them do, a spread of 0.08 eV.", "Up to 12 eV, the mean ε₂, smoothed, has peaks of 2.4 at 6.1 eV and 4.0 at 9.0 eV."]}, "run_times": {"this_property": ["HSE06 single point with band energies (20 atoms, 9 k-points, bands at 1 k-point, spin-polarised): 11 min on 16 vCPUs (Intel Xeon).", "r²SCAN+U+rVV10 single point with independent-particle optics, 2 runs (20 atoms, 60 k-points, spin-polarised): 2.8 min (1 k-point for the optics, 76 empty bands) and 64 min (139 empty bands) on 16 vCPUs (AMD EPYC).", "Together these used 21 vCPU-hours."]}}